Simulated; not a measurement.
{"formula": "ScTi2Pd2In3", "space_group": "Amm2", "property": "magnetic ground state among collinear orders", "method": {"name": "r²SCAN", "program": "dft", "known_error": "On metals with no moment on V to Ni or in an f shell in our tests, it told rightly whether a magnet has a net moment or is an antiferromagnet in 4 of 7, gave moments to 7 of 18 that have no magnetic order, and made weak magnets' moments several times too large. Its competing phases and elements may have used any of our builds. Put on one zero, their energies agreed within 0.13 meV per atom in nine of ten, but about one magnetic run in fifty ended in another state."}, "notes": ["The moments are spins alone, and a site's is that within a sphere whose radius is about 0.4 of its atom's shortest bond.", "r²SCAN can give a metal moments that are too large, or that the real one lacks, and can choose the wrong order."], "caution": "Some of these results are doubtful; see the notes after them.", "structure": {"cell": {"a": 3.151, "b": 12.81, "c": 7.453}, "sites": [["Sc", "2a", 0, 0, 0], ["Ti", "4d", 0, 0.2037, 0.3789], ["Pd", "4e", 0.5, 0.1679, 0.0843], ["In", "2b", 0.5, 0, 0.3536], ["In", "4e", 0.5, 0.1218, 0.7022]], "relaxed_in": "r²SCAN", "starting_structure": "a calculated one from the Open Quantum Materials Database"}, "values": {"magnetic_order": "antiferromagnetic", "kind_of_order_is_decided_in_this_method": true, "net_moment_μB_per_formula_unit": 0.0, "site_moments_μB": {"Ti": [0.63, -0.63]}, "list_of_orders": [{"order": "the ground state's order (spins opposed in none of the Ti–Ti pairs at 3.15 Å, all at 3.91 Å and all at 5.23 Å)", "energy_meV_per_magnetic_atom": -6.1}, {"order": "spins opposed in none of the Ti–Ti pairs at 3.15 Å, half at 3.91 Å and all at 5.23 Å", "energy_meV_per_magnetic_atom": -1.3}, {"order": "spins opposed in none of the Ti–Ti pairs at 3.15 Å, none at 3.91 Å and all at 5.23 Å", "energy_meV_per_magnetic_atom": -1.3}, {"order": "parallel spins", "energy_meV_per_magnetic_atom": 0}]}, "ground_state": {"method": "r²SCAN", "program": "dft", "energy_above_hull_meV_per_atom": 33}, "notes_on_the_results": {"notes": ["By their coarse meshes of k-points, the list's energies can be several meV off.", "Spins are parallel out to 3.15 Å, and opposed in all of the Ti–Ti pairs at 3.91 Å and in all at 5.02 Å. The spins form alternating (011) layers, 2.6 to 3.8 Å apart.", "This is the lowest state found from 12 collinear starts. The list's distances and energies, per Ti, are from rougher runs with fewer k-points, on the structure relaxed from parallel spins. With the two compared states relaxed and with the full k-points, this state lies 4.8 meV per Ti below parallel spins. The list leaves out further states, from +5.7 up."]}}